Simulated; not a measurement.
{"formula": "CuHg2InS4", "space_group": "Pmn2_1", "property": "point defect", "of": {"defect": "Mg on Cu's site"}, "method": {"name": "HSE06 supercell at one k-point, with the atoms held where r²SCAN left them after a search in PBEsol, and corrected for its size", "program": "VASP 6.6.1, with our DFT code for the band gap and the permittivities, and pydefect 0.10.1 for the correction", "known_error": "Twenty donors' levels were 0.13 eV from measured ones on average, but the eight deeper than 0.1 eV were 0.3 off and the worst 1.2; those tests had no host whose gap r²SCAN closes."}, "notes": ["Charges from +1 to −1 were calculated, in a supercell of 48 atoms whose images lie 9.7 Å apart. There, at one mean-value k-point, away from Γ, VASP relaxed eight defect structures with PBEsol, and then, with r²SCAN, the best at each charge that the defect held. A relaxation stops, often at its first step in the second functional, once it is predicted to gain under 4 meV more in the first or 8 meV in the second, and that gain is counted. One that runs out of steps may have up to 50 meV left. The size correction (after Kumagai and Oba) uses a static permittivity of 15.2 to 17.7 by axis, from our DFT code's perturbation theory with r²SCAN. That functional gives this crystal next to no gap, so the permittivity is a rough one, from a coarse k-mesh that avoids the points of high symmetry.", "A shallow level's depth isn't the hybrid's own, since the model takes its mass and permittivity from the study in r²SCAN.", "The remaining notes are on the crystal's structure and ground state.", "r²SCAN puts Cu's and Ag's filled d levels too high, so such a compound's gap is typically 0.6 to 1.1 eV too narrow, and can close."], "caution": "Some of these results are doubtful; see the notes after them.", "structure": {"cell": {"a": 8.022, "b": 7.059, "c": 6.648}, "sites": [["Cu", "2a", 0, 0.1621, 0], ["Hg", "4b", 0.2488, 0.3318, 0.4942], ["In", "2a", 0, 0.8377, 0.4979], ["S", "2a", 0, 0.1577, 0.6538], ["S", "2a", 0, 0.8601, 0.1239], ["S", "4b", 0.2359, 0.3202, 0.1069]], "relaxed_in": "r²SCAN", "starting_structure": "a calculated one from the Alexandria database"}, "values": {"host_band_gap_eV": 0.72, "stable_charges": [1, 0], "transition_levels": [{"charges": "+1/0", "above_valence_band_eV": 0.72, "below_conduction_band_eV": 0.0, "kind": "shallow donor"}]}, "ground_state": {"method": "r²SCAN", "program": "our DFT code", "energy_above_hull_meV_per_atom": 15, "magnetic_order": "none"}, "notes_on_the_results": {"notes": ["VASP then ran HSE06 on two of the defect's structures and on the perfect cell, with the atoms held. Those are the states that were stable in r²SCAN or might become so, and the hybrid hasn't tested any other charge. The valence-band top is the perfect cell's highest level, moved by r²SCAN's step from its k-point to the true top, and the gap of 0.7 eV is HSE06's by our DFT code. Spin–orbit coupling is left out, and may narrow that gap by up to a few tenths of an eV.", "As the Fermi level rises through the gap, the defect's charge goes from +1 to 0. (+1/0) is shallow: no deeper state of its electron was found, and a hydrogen-like model with a calculated band mass of 0.071 free-electron masses binds it by under 0.01 eV. No negative state was found to be stable in the gap.", "Counting from the valence-band top, the study from r²SCAN's energies, in the same gap, has (+1/0) shallow, under 0.01 eV from the conduction-band bottom by a hydrogen-like model.", "At a charge of +1, it has 4 S at 2.43 Å, where Cu had 4 S at 2.30 Å.", "In HSE06 some of the charge is in a band at a charge of 0, so that state is left out.", "At a charge of −1 the extra electrons spread widely from each of the search's usual starting structures that settled in PBEsol, whose conduction band lies too low. So three distorted starting structures were relaxed again at a k-point where that band lies 0.65 eV higher. The lowest structure that kept those electrons localised wasn't the best at that charge back at the usual k-point. A DX centre isn't ruled out.", "These further numbers aren't settled. A state at a charge of 0 isn't counted, since some of the charge is in a band. If it is counted, then by HSE06's own states, at +1 and 0, (+1/0) lies 0.95 eV inside the conduction band. The energy of so spread an electron depends on the cell. At its one k-point, the perfect crystal's lowest empty level lies 1.15 eV above the conduction-band bottom, and the electron gains up to 0.12 eV by exchange with itself.", "With so narrow a gap in r²SCAN the bands are far from parabolic, so the band mass is rough, and so is a shallow level's depth. Only the nearest neighbours are listed, so longer bonds may be left out.", "In r²SCAN the crystal's bands meet or nearly do, so its step to the valence-band top is rough."]}, "run_times": {"this_property": ["Our DFT code, r²SCAN single point (16 atoms, 36 k-points): 11 s on 4 vCPUs (AMD EPYC 9R45).", "Our DFT code, HSE06 single point, 2 runs (16 atoms, 54 k-points): 1.8 to 2.6 min each on 16 vCPUs (AMD EPYC).", "Our DFT code, HSE06 single point with band energies (16 atoms, 54 k-points, bands at 4 k-points): 7.6 min on 16 vCPUs (AMD EPYC).", "Our DFT code, r²SCAN single point with band energies (16 atoms, 54 k-points, bands at 4 k-points): 28 s on 4 vCPUs (Intel Xeon 6975P-C).", "Our DFT code, r²SCAN DFPT permittivity and Born charges with their ground state (16 atoms, 36 k-points): 22 min on 4 vCPUs (AMD EPYC 9R45).", "Our DFT code, r²SCAN DFPT Γ-point phonons with their ground state (16 atoms, 36 k-points): 38 min on 16 vCPUs (AMD EPYC).", "pydefect, finite-size charge corrections, 9 runs: 2 to 3 s each on 4 vCPUs, summing to 20 s.", "Its runs, timed or not, include those on the perfect crystal, and the semilocal search for the defect's structures."]}}